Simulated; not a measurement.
{"material": "amorphous Ge₃₉Se₅₄Te₇", "nominal_atomic_percent": {"Ge": 39.0, "Se": 54.0, "Te": 7.0}, "how_its_cells_were_made": "A learned potential (a NEP) cooled 6 melts of about 100 atoms (starting temperature 1200 K) at 0.7 K/ps, under 0.3 GPa, and another, PET-MAD, annealed them. VASP, in r²SCAN+rVV10 without spin, then relaxed each glass's atoms and volume at 0 K. The melts were cooled under a load, which was chosen to bring six trial glasses near their measured densities. So fast a quench leaves more disorder than a real glass has, and the composition may really crystallise or unmix.", "cell": "Number 4 of 6. One cell's values scatter about the glass's.", "atoms_in_the_cell": {"Ge": 39, "Se": 54, "Te": 7}, "structure": {"method": "A learned potential's quench, last relaxed in r²SCAN+rVV10 by our DFT code.", "cubic_cell_side_angstrom": 14.343, "positions_angstrom": {"Ge": [[3.53, 0.55, 5.52], [9.64, 2.92, 1.97], [0.31, 8.98, 4.32], [0.06, 1.19, 1.83], [2.56, 7.71, 1.98], [9.32, 5.2, 6.47], [9.73, 10.6, 9.31], [14.06, 8.87, 11.81], [2.68, 9.36, 10.08], [5.71, 12.54, 0.36], [13.78, 0.38, 5.49], [3.11, 7.41, 11.52], [2.33, 13.46, 1.91], [6.81, 3.8, 8.29], [0.92, 12.71, 5.46], [6.3, 6.09, 7.13], [9.82, 6.55, 8.7], [3.74, 10.83, 7.64], [12.94, 1.37, 8.3], [4.79, 0.12, 11.61], [9.27, 12.16, 2.74], [4.23, 4.95, 2.39], [7.77, 9.84, 6.82], [10.85, 10.69, 12.23], [1.66, 1.11, 9.95], [2.92, 4.54, 9.4], [8.61, 0.05, 1.95], [8.05, 4.47, 13.74], [11.83, 3.9, 1.21], [5.46, 6.79, 14.28], [14.14, 5.0, 10.48], [3.2, 4.39, 5.73], [6.72, 1.79, 9.8], [11.49, 9.5, 2.49], [12.03, 6.42, 4.11], [5.99, 12.45, 4.38], [10.11, 2.93, 10.08], [8.79, 10.75, 0.85], [13.14, 10.49, 8.81]], "Se": [[13.62, 0.53, 10.37], [8.95, 0.87, 10.01], [3.4, 11.98, 0.45], [7.63, 6.3, 5.19], [5.84, 0.05, 5.86], [4.33, 8.58, 13.17], [10.53, 8.23, 4.26], [11.55, 2.82, 11.99], [4.57, 5.79, 10.63], [12.88, 8.29, 9.9], [1.23, 10.65, 11.44], [11.67, 3.38, 8.33], [2.91, 12.6, 4.1], [4.65, 10.65, 9.83], [8.58, 4.76, 10.15], [1.18, 5.86, 8.59], [7.82, 11.67, 8.52], [13.84, 9.13, 2.08], [9.11, 1.49, 3.77], [1.72, 3.41, 11.15], [12.73, 6.0, 1.87], [6.47, 10.37, 0.94], [5.68, 2.32, 11.88], [11.94, 14.07, 6.86], [9.4, 1.35, 0.15], [9.67, 12.25, 13.56], [9.92, 8.7, 0.83], [5.17, 7.26, 2.32], [13.66, 2.68, 0.17], [2.04, 9.14, 7.82], [12.77, 10.03, 13.44], [12.92, 1.56, 3.62], [11.39, 12.05, 10.33], [4.15, 6.6, 6.46], [4.56, 4.59, 0.02], [5.36, 14.22, 9.3], [5.36, 10.31, 6.0], [4.03, 3.09, 7.85], [6.16, 14.33, 1.86], [9.35, 9.17, 11.24], [11.08, 4.46, 4.96], [8.34, 4.84, 1.84], [0.05, 13.18, 1.39], [0.42, 2.03, 6.9], [8.36, 2.97, 6.73], [2.61, 8.95, 4.16], [7.56, 6.9, 13.32], [13.91, 7.01, 5.44], [1.98, 5.39, 2.85], [8.45, 12.24, 4.92], [6.32, 12.83, 12.46], [2.42, 1.48, 2.08], [13.81, 10.85, 5.57], [11.58, 11.85, 2.88]], "Te": [[5.22, 3.35, 4.12], [2.39, 13.16, 7.62], [2.33, 14.14, 12.19], [7.34, 7.79, 8.81], [10.96, 9.57, 7.32], [0.86, 6.66, 12.73], [10.88, 4.95, 13.25]]}}, "density": {"method": "The volume that VASP's r²SCAN+rVV10 gave after the learned potential's quench.", "known_error": "It was about 4% under the measured density in 32 chalcogenide glasses and films.", "g_per_cm3": 4.5}, "thermal_conductivity": {"method": "Calculated by the harmonic theory of Allen and Feldman, in r²SCAN+rVV10 without spin, by our plane-wave PAW DFT code. That relaxed the cell's atoms again at its volume, to 0.003 eV/Å, and found its force constants by perturbation theory, at 300 eV and Γ. They were interpolated to 4×4×4 wavevectors, with the long-ranged forces of the Born charges. A mode's diffusivity sums its couplings to the others by the heat flux, and we gave that sum's delta function a Gaussian's standard deviation of 0.4 meV, which is four spacings of the lower half of the modes. The modes have Bose–Einstein statistics, and the structure is frozen at every temperature. Anharmonicity, the long free paths of sound waves, any electrons' heat and a film's interfaces are left out.", "known_error": "It usually reads low, and it failed its check on changes. For about 35 chalcogenide glasses and films at room temperature, it gave a median of about 0.75 of the measured value, and 0.6 to 1.15 for eight in ten. Most bulk selenides read about 0.7, as did Ge₂Sb₂Te₅, the best-measured film, while one laboratory's films and two Te-rich glasses mostly read high. It followed the changes among bulk Ge–Ga–Se glasses, but among like tellurides it did worse than assuming none. Other temperatures are unchecked, and many such glasses soften or crystallise below 600 K.", "at_300_k_w_per_m_k": 0.16, "along_x_y_and_z_at_300_k_w_per_m_k": [0.179, 0.138, 0.163], "by_temperature_w_per_m_k": {"100 K": 0.142, "150 K": 0.152, "200 K": 0.156, "250 K": 0.159, "300 K": 0.16, "400 K": 0.161, "500 K": 0.162, "600 K": 0.162}}, "dielectric_response": {"method": "Perturbation theory in r²SCAN+rVV10 by our DFT code, on one shifted k-point, with the ions' part from the harmonic modes at Γ. One soft mode can dominate that part in a cell.", "known_error": "These weren't checked against measurements, and defect levels in a quenched cell's gap can inflate them. In 99 chalcogenide cells the electronic constant was a median 6% above that of a method in VASP, and the static one 9%.", "electronic_dielectric_constant": 7.84, "static_dielectric_constant": 11.6, "mean_born_charges_e": {"Ge": 2.21, "Se": -1.45, "Te": -1.09}}, "run_times": ["r²SCAN+rVV10 relaxation, perturbation theory with a field and Allen–Feldman sums in our DFT code (100 atoms): 1,014 s on 16 vCPUs (AMD EPYC)."]}